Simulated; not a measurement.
{"formula": "ScMn2Co9", "space_group": "R-3m", "property": "electric field gradients and quadrupole couplings", "method": {"name": "r²SCAN", "program": "dft", "known_error": "In our tests on 74 crystals, none a known magnet or with a U, 83 quadrupole couplings lay typically 10% from the measured ones, but small ones can be far off, and in four salts with nearly degenerate d orbitals Fe's Mössbauer splittings were mostly 1.6 to 3 times too large."}, "notes": ["The gradients are for atoms at rest. Vzz is the tensor's principal value of largest size. A coupling is the size of eQVzz/h, for the isotope's tabulated quadrupole moment Q (Stone, IAEA, INDC(NDS)-0833, 2021). A site's number counts its element's sites in the structure's order.", "The gradients are those of the magnetic state, whose order, uneven filling of the orbitals or slight distortion can give a site a gradient or an asymmetry that the structure's symmetry forbids. Where it makes a site's atoms differ, the largest is given. An NQR line leaves out the hyperfine field of that order, which would split it.", "The remaining notes are on the crystal's structure and ground state.", "r²SCAN puts the magnetic metals Cr, Fe and Co too low in energy beside many of their compounds, so one that has been made can seem unstable, most of all where that element is among its competing phases.", "r²SCAN can give a metal moments that are too large, or that the real one lacks, and can choose the wrong order."], "caution": "Some of these results are doubtful; see the notes after them.", "structure": {"cell": {"a": 4.746, "c": 23.171}, "sites": [["Sc", "3a", 0, 0, 0], ["Mn", "6c", 0, 0, 0.1462], ["Co", "3b", 0, 0, 0.5], ["Co", "6c", 0, 0, 0.3346], ["Co", "18h", 0.1638, 0.8362, 0.2477]], "relaxed_in": "r²SCAN", "starting_structure": "a calculated one from the Alexandria database"}, "values": {"sites": {"Sc": {"Vzz_1e21_V_per_m2": 3.24, "asymmetry": 0.0, "Vzz_axis": "along c", "isotope": "45Sc", "quadrupole_coupling_size_MHz": 17.2, "highest_NQR_line_MHz": 3.69}, "Mn": {"Vzz_1e21_V_per_m2": 0.69, "asymmetry": 0.0, "isotope": "55Mn", "quadrupole_coupling_size_MHz": 5.54, "highest_NQR_line_MHz": 1.66}, "Co1": {"Vzz_1e21_V_per_m2": -1.68, "asymmetry": 0.0, "isotope": "59Co", "quadrupole_coupling_size_MHz": 17.1, "highest_NQR_line_MHz": 3.67}, "Co2": {"Vzz_1e21_V_per_m2": -5.08, "asymmetry": 0.0, "isotope": "59Co", "quadrupole_coupling_size_MHz": 51.6, "highest_NQR_line_MHz": 11.1}, "Co3": {"Vzz_1e21_V_per_m2": 4.12, "asymmetry": 0.86, "isotope": "59Co", "quadrupole_coupling_size_MHz": 41.9, "highest_NQR_line_MHz": 8.26}}}, "ground_state": {"method": "r²SCAN", "program": "dft", "energy_above_hull_meV_per_atom": 57, "magnetic_order": "ferromagnetic"}, "notes_on_the_results": {"notes": ["At Mn, Co1, Co2 and Co3, a coarser mesh of k-points may change the gradient by up to a quarter, or by 0.04 × 10²¹ V/m² where it is small.", "Where the asymmetry is near 1, Vzz's sign and axis say little."]}, "run_times": {"this_property": ["r²SCAN single point with electric field gradients, 2 runs (12 atoms, spin-polarised): 35 s (784 k-points) and 47 s (1,323 k-points) on 16 vCPUs (AMD EPYC)."]}}